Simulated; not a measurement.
{"formula": "Ca2AuGeSi2", "space_group": "Fmmm", "property": "optical response and colour of a metal", "method": {"name": "r²SCAN", "program": "dft", "known_error": "In our tests on 21 metals, its reflectance near 633 nm missed the measured one by 4 percentage points in the median, but by 19 to 28 in copper, TiN and AuAl₂, and in an earlier test by 38 in VN."}, "notes": ["The spectrum is that of independent particles, without local fields or spin–orbit coupling. The free electrons' damping isn't calculated, but taken as 0.1 eV. The transitions between bands are smeared by 0.1 eV, and their lifetimes, which would smooth peaks and dips, are left out.", "A reflectance is a flat surface's at normal incidence, and the colour is that of its mirror reflection in daylight. They and ε are means over polarisations. The film is free-standing and has that mean ε, and the sunlight is AM1.5G. The sphere is far smaller than the wavelength, and a value for a range is a mean over photon energy.", "The lowest plasmon is taken as the first energy at which ε₁ rises through zero with an ε₂ under 2, or under 5 if that zero is sharp. The strongest peak of energy loss can lie far higher. Over 8 eV ε₁ often grazes zero, so the plasmon can be many eV wide, and another zero could have counted. Its energy hasn't been tested against measurement."], "values": {"unscreened_plasma_energy_of_free_electrons_eV": 2.07, "least_unscreened_plasma_energy_over_polarisations_eV": 1.68, "polarisation_of_plasmon_and_onset": "along a", "lowest_plasmon_eV": 13.49, "interband_onset_eV": null, "reflectance_percent": {"450 nm": 47, "550 nm": 44, "633 nm": 42, "650 nm": 42}, "permittivity_at_633_nm": {"ε1": 16, "ε2": 15}, "interband_ε2": {"0.5 eV": 14, "0.75 eV": 22, "1 eV": 17, "1.25 eV": 8.9, "1.5 eV": 8.7, "2 eV": 16, "3 eV": 13, "5 eV": 6.5}, "colour_CIELAB": {"L*": 72, "a*": -1, "b*": -3, "C*": 4}, "sunlight_absorbed_by_an_opaque_piece_percent": 56, "daylight_through_a_10_nm_film_percent": 22, "width_of_hyperbolic_range_eV": 0.0, "absorption_of_a_small_sphere_in_water_um2_per_um3": {"400 to 700 nm": 10, "700 to 1350 nm": 5.8}, "mean_interband_ε2_from_800_to_2500_nm": 15}, "structure": {"cell": {"a": 8.305, "b": 8.708, "c": 14.371}, "sites": [["Ca", "8f", 0.25, 0.25, 0.25], ["Ca", "8h", 0, 0.2476, 0], ["Au", "8i", 0, 0, 0.3378], ["Ge", "8i", 0, 0, 0.1631], ["Si", "16n", 0.2513, 0, 0.4195]], "relaxed_in": "r²SCAN", "starting_structure": "a guess, made by putting other elements into a known structure and scaling its cell"}, "ground_state": {"method": "r²SCAN", "program": "dft", "energy_above_hull_meV_per_atom": 0, "magnetic_order": "none"}, "notes_on_the_results": {"notes": ["The free electrons' plasma energy is 2.07 eV (2.5 along a, 1.7 along b and 1.9 along c). The plasmon is given for light polarised along a, where the crystal conducts best. That polarisation's ε₁ first rises through zero at 0.43 eV, but with an ε₂ of 18 that is too damped to count as a plasmon. The lowest zero that is sharp, or has little loss, is the plasmon at 13.49 eV.", "Up to 8 eV, the mean ε₂ of the transitions between bands has local peaks of 25 at 0.8 eV and 23 at 2.4 eV. For light polarised along a, the ε₂ of the transitions between bands is already over 1 at 0.3 eV, the lowest energy that is looked at, so no onset is given. A clear window, in which it stays under 1 just above the plasmon, is looked for only where the plasmon lies under 5 eV.", "At 633 nm, by axis, ε is 23 + 21i along a, 3.6 + 5.5i along b and 22 + 20i along c. Depending on the polarisation, it reflects 51% along a, 25% along b and 50% along c, a contrast of 26 points.", "The absorption of a small sphere of it in water has no strong, clear peak between 0.5 and 5 eV, but rises to 74 μm² per μm³ by 5 eV. The sphere's plasmon needs ε₁ near −3.5 and a small ε₂.", "From 3.30 eV to 6.78 eV, ε₁ is negative for one polarisation and positive for another, and that is the widest of several such stretches. But to count as hyperbolic it has to be larger in size than ε₂ in both, and no such range is 0.05 eV wide. Within that stretch it comes nearest at 4.11 eV, where ε is −5.7 + 12i along a, 4.5 + 8.6i along b and −6.3 + 12i along c."]}, "run_times": {"this_property": ["r²SCAN single point with independent-particle optics (12 atoms, 243 k-points, 156 bands, k·p interpolation between the k-points): 2.3 min on 4 vCPUs (AMD EPYC)."]}}